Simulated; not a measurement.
{"formula": "KNaNbOF5", "space_group": "Pna2_1", "property": "lattice thermal conductivity", "of": {"temperature_K": 300}, "method": {"name": "the phonons' Boltzmann equation with three-phonon, four-phonon and isotope scattering, and wave-like tunnelling between branches, on forces from r²SCAN", "program": "The DFT code, phono3py 4.13 and FourPhonon 1.3, with our own scripts for the force constants", "known_error": "In our test of r²SCAN near 300 K on 7 crystals with such strongly damped phonons, it was typically a factor of 1.4 from the measured value, and mostly too low."}, "notes": ["The conductivity is a mean over directions, for the perfect lattice as it is at 0 K, whether or not that survives to this temperature.", "The force constants were fitted to the forces in 70 randomly displaced supercells, with Born charges found by perturbation theory with r²SCAN.", "The strongest bonds set the cubic forces' share, which says little of a loosely held atom.", "The carriers' medians are weighted by the heat that each mode carries, and that of the free path needn't be the product of the other two. These medians follow whichever modes still carry the heat, so more scattering can raise them.", "Branches are counted from the lowest at each wavevector.", "The phonons' mesh has 105 wavevectors, and a listed mode's share of the heat is that of all its equivalent wavevectors together. The modes nearest Γ also stand for the longer waves that the mesh misses, so their shares, and those of the lowest frequencies, depend on the mesh. The four-phonon rates are sampled at random, so the lifetime and share of a mode that is scattered mostly that way can be far off.", "Tunnelling between branches is in the conductivity, and is left out of the shares of the heat and of the medians.", "An element's sites are numbered in the order in which the structure lists them.", "Wavevectors q are in the reciprocal axes of the conventional cell.", "The remaining notes are on the crystal's structure and ground state.", "In a wide-gap oxide of Ti, V, Nb, Ta, Mo or W, the gap in r²SCAN is typically 0 to 15% below the measured edge of absorption, by our tests."], "caution": "Some of these results are doubtful; see the notes after them.", "structure": {"cell": {"a": 11.837, "b": 5.884, "c": 8.143}, "sites": [["K", "4a", 0.0402, 0.0331, 0], ["Na", "4a", 0.1374, 0.5508, 0.246], ["Nb", "4a", 0.1519, 0.5412, 0.7394], ["O", "4a", 0.2209, 0.902, 0.199], ["F", "4a", 0.003, 0.2842, 0.2762], ["F", "4a", 0.0467, 0.285, 0.705], ["F", "4a", 0.126, 0.647, 0.5152], ["F", "4a", 0.1396, 0.4641, 0.9727], ["F", "4a", 0.2116, 0.837, 0.8019]], "relaxed_in": "r²SCAN", "starting_structure": "a measured one from the Crystallography Open Database"}, "values": {"conductivity_W_per_m_K": 0.87, "conductivity_by_axis_W_per_m_K": {"a": 0.89, "b": 0.83, "c": 0.88}, "isotopically_pure_conductivity_W_per_m_K": 0.87, "conductivity_in_100_nm_grains_W_per_m_K": 0.81, "conductivity_by_axis_within_one_100_nm_grain_W_per_m_K": {"a": 0.83, "b": 0.77, "c": 0.82}, "frequency_below_which_heat_is_carried_in_100_nm_grains_cm-1": {"50%": 39, "90%": 128}, "percent_of_heat_by_the_lowest_three_branches_in_100_nm_grains": 64, "lattice_thermal_diffusivity_mm2_per_s": 0.39, "isochoric_heat_capacity_MJ_per_m3_K": 2.22, "heat_carriers": {"median_free_path_nm": 8.1, "median_speed_km_per_s": 1.9, "median_lifetime_ps": 3.7, "percent_of_heat_capacity_that_carries_half_the_heat": 0.65}, "frequency_below_which_heat_is_carried_cm-1": {"50%": 36, "90%": 111}, "percent_of_heat_by_frequency_cm-1": {"0 to 50": 75, "50 to 100": 14, "100 to 150": 3, "150 to 200": 1, "200 to 250": 1, "250 to 300": 1, "over 300": 4}, "percent_of_heat_by_branch": {"1": 29, "2": 22, "3": 15, "4": 10, "5": 4, "6": 2, "7 to 108": 17}, "modes_that_carry_the_most_heat": [{"branch": 3, "at": "q = (0, 1/7, 0)", "equivalent_wavevectors": 2, "frequency_cm-1": 31, "speed_km_per_s": 3.6, "lifetime_ps": 8.1, "percent_of_heat": 5.0}, {"branch": 1, "at": "q = (1/3, 1/7, 1/5)", "equivalent_wavevectors": 8, "frequency_cm-1": 27, "speed_km_per_s": 2.0, "lifetime_ps": 5.9, "percent_of_heat": 3.8}, {"branch": 4, "at": "q = (1/3, 0, 0)", "equivalent_wavevectors": 2, "frequency_cm-1": 35, "speed_km_per_s": 3.3, "lifetime_ps": 5.4, "percent_of_heat": 3.6}, {"branch": 1, "at": "q = (0, 1/7, 1/5)", "equivalent_wavevectors": 4, "frequency_cm-1": 25, "speed_km_per_s": 2.2, "lifetime_ps": 7.8, "percent_of_heat": 3.2}, {"branch": 1, "at": "q = (1/3, 0, 0)", "equivalent_wavevectors": 2, "frequency_cm-1": 16, "speed_km_per_s": 1.8, "lifetime_ps": 17, "percent_of_heat": 3.2}, {"branch": 1, "at": "q = (0, 0, 1/5)", "equivalent_wavevectors": 2, "frequency_cm-1": 15, "speed_km_per_s": 1.7, "lifetime_ps": 21, "percent_of_heat": 3.1}, {"branch": 4, "at": "q = (1/3, 0, 1/5)", "equivalent_wavevectors": 4, "frequency_cm-1": 44, "speed_km_per_s": 3.0, "lifetime_ps": 3.7, "percent_of_heat": 3.1}, {"branch": 2, "at": "q = (0, 1/7, 1/5)", "equivalent_wavevectors": 4, "frequency_cm-1": 27, "speed_km_per_s": 2.2, "lifetime_ps": 7.3, "percent_of_heat": 3.0}], "heat_capacity_weighted_anharmonic_linewidth_percent_of_frequency": 7.2, "cubic_forces_at_classical_thermal_displacements_percent_of_harmonic": 20, "four_phonon_percent_of_heat_carrying_phonons_scattering": 17, "tunnelling_percent_of_conductivity": 44}, "ground_state": {"method": "r²SCAN", "program": "dft", "energy_above_hull_meV_per_atom": 4, "magnetic_order": "none"}, "notes_on_the_results": {"notes": ["The conductivity would be 16% higher without four-phonon scattering, and unchanged in the relaxation-time approximation.", "Our own correction for the longest sound waves, which phono3py's mesh samples poorly, gives 12% of the conductivity.", "The grains' walls are taken to scatter every phonon. The conductivity in grains includes 0.38 W/(m K) of tunnelling, which was calculated again with the walls' scattering added to the modes' widths. The values by axis within one grain include tunnelling.", "Tunnelling isn't calculated again for the mean values without four-phonon scattering and with one isotope of each element, but is held at 0.38 W/(m K).", "By the fitted force constants, the lowest optical mode at Γ is 46 cm⁻¹, moving the atoms mostly along c, with 40% of its kinetic energy on F (11% on F1), 34% on Nb and 17% on K; and the lowest mode of the waves that double the cell, at q = (1/2, 0, 0), is 25 cm⁻¹, moving the atoms mostly along c, with 36% of its kinetic energy on F, 36% on Nb and 14% on K. Under 40 cm⁻¹ the fit can be off by tens of cm⁻¹, and can hide a weak instability. A mode can be low because its atoms are heavy, so these shares needn't show which atom is held most loosely.", "At 300 K its phonons are strongly damped. Heat then also shifts their frequencies, which is left out, and can change the value by a third or more.", "A separate calculation of its harmonic spectrum, by frozen waves, found no imaginary mode at its own wavevectors."]}, "run_times": {"this_property": ["Drawing of randomly displaced supercells: 4 s on 4 vCPUs (AMD EPYC).", "r²SCAN single point, 74 runs: from 6 s (108 atoms, 2 k-points) to 79 s (180 atoms, 3 k-points) on 16 vCPUs, summing to 26 min.", "r²SCAN DFPT permittivity and Born charges with their ground state (36 atoms, 16 k-points, further k-points of its own for the field's response): 16 s on 16 vCPUs (AMD EPYC).", "phono3py and FourPhonon, phonon Boltzmann transport with three-phonon scattering and randomly sampled four-phonon processes, after a fit of force constants to given forces (36 atoms, 105 three-phonon q-points): 8.8 min on 16 vCPUs (Intel Xeon).", "Together these used 9.3 vCPU-hours."]}}